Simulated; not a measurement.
{"formula": "LiTl3Mo2O8", "space_group": "P6_3mc", "property": "second-order optical susceptibility", "method": {"name": "r²SCAN perturbation theory to third order, for the electrons at low frequency with the ions held", "program": "The DFT code, with our own scripts for the figures over directions", "known_error": "In our tests on 17 crystals with gaps over 1.5 eV in r²SCAN, a main entry was typically 15% from the one measured with infrared light and at worst 3 times it, in NaNO₂, and small entries were far rougher."}, "notes": ["The response has local fields but no excitons, and keeps r²SCAN's own gap, which is about 4.2 eV on its k-mesh, though a mesh can miss the band edges.", "d is half of χ⁽²⁾, in Voigt's notation with x along a and z along c. Symmetry, and Kleinman's at low frequency, gives the entries that aren't listed, and all change sign in the inverted crystal.", "A powder's d is Kurtz and Perry's root mean square over orientations, which ignores phase matching. The largest d is a size, without its sign.", "Miller's ratio is the powder's d over the cube of the mean linear susceptibility.", "The tests that give the known error had no compound of Tl.", "The values leave out spin–orbit coupling.", "The remaining notes are on the crystal's structure and ground state.", "In a wide-gap oxide of Ti, V, Nb, Ta, Mo or W, the gap in r²SCAN is typically 0 to 15% below the measured edge of absorption, by our tests.", "With spin–orbit coupling a gap in r²SCAN is usually too narrow, so it needn't be nearer the real one than the gap without."], "values": {"powder_d_pm_per_V": 1.75, "largest_d_with_pump_and_harmonic_polarised_alike_pm_per_V": 2.06, "light_polarised_for_that_d": "at θ = 55° from z, at any φ", "d_pm_per_V": {"d31": -1.8, "d33": 0.12}, "refractive_indices_for_light_polarised": {"across c": 1.996, "along c": 1.972}, "miller_ratio_pm_per_V": 0.068}, "structure": {"cell": {"a": 6.007, "c": 15.779}, "sites": [["Li", "2b", "1/3", "2/3", 0], ["Tl", "2a", 0, 0, 0.1021], ["Tl", "2a", 0, 0, 0.3575], ["Tl", "2b", "1/3", "2/3", 0.199], ["Mo", "2b", "1/3", "2/3", 0.5023], ["Mo", "2b", "1/3", "2/3", 0.7724], ["O", "2b", "1/3", "2/3", 0.391], ["O", "2b", "1/3", "2/3", 0.8824], ["O", "6c", 0.1711, 0.8289, 0.7366], ["O", "6c", 0.4932, 0.5068, 0.5421]], "relaxed_in": "r²SCAN", "starting_structure": "a measured one from the Crystallography Open Database"}, "ground_state": {"method": "r²SCAN", "program": "dft", "energy_above_hull_meV_per_atom": 0, "magnetic_order": "none"}, "run_times": {"this_property": ["r²SCAN DFPT Raman tensors and χ⁽²⁾ with their ground state (28 atoms, 9 k-points, 32-point k-mesh for the density and further k-points of its own for the field's response): 3.3 min on 16 vCPUs (Intel Xeon)."]}}